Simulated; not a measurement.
{"formula": "Ga2AsP", "space_group": "P-4m2", "property": "thermal expansion", "method": {"name": "the quasi-harmonic approximation to first order (Grüneisen's relation), by finite displacements in r²SCAN", "program": "The DFT code for the forces and stresses, with our own scripts for the phonons and their sums", "known_error": "In our test of r²SCAN on 31 insulators without moments, mostly simple and all bonded in three dimensions, the mean coefficient near 300 K was typically 9% from the measured one, and nine in ten were within 20%, while the seven whose axes were compared, all uniaxial, were typically 1 × 10⁻⁶/K off along an axis and 4 at worst, which a crystal that expands more may exceed."}, "notes": ["The phonons are frozen waves at 8 special wavevectors, in supercells of up to 24 atoms, with the crystal pulled and pushed by up to 0.8%.", "The modes and the stiffness are kept as at 0 K, so above 300 K a real crystal's coefficient usually rises further than these do.", "The full quasi-harmonic approximation, which lets the crystal soften as it swells and here, as a simplification, takes each frequency as a straight line in the strain, tends to overshoot in insulators.", "The listed modes are at the volume of 0 K, and their Grüneisen parameters are for pressure from all sides. A single mode's is less sure than a group's, above all at a low frequency.", "Left out are defects, melting and other changes of phase, and any anharmonicity beyond the modes' shift with strain.", "A mean coefficient is over the directions, and at one temperature unless a range is named. The bulk moduli are Reuss's bound. Those at 0 and 300 K are the static lattice's at those temperatures' volumes, so they have only the softening that comes from swelling. The modes are grouped by frequency, and their Grüneisen parameters are weighted by heat capacity. Those, the thermal pressures and any compliances are at the volume of 0 K with zero-point motion, and the mean coefficient is the thermal pressure over three times the modulus there.", "Wavevectors q are in the reciprocal axes of the conventional cell.", "The remaining notes are on the crystal's structure and ground state.", "The gap in r²SCAN is typically 20 to 30% too narrow, by our tests."], "values": {"mean_linear_expansion_at_300_K_1e-6_per_K": 5.9, "expansion_by_axis_at_300_K_1e-6_per_K": {"a": 5.8, "b": 5.8, "c": 6.1}, "thermal_pressure_by_axis_at_300_K_MPa_per_K": {"a": 1.4, "b": 1.4, "c": 1.4}, "compliances_at_0_K_per_TPa": {"S11 + S12": 7.32, "S13": -3.07, "S33": 10.4}, "mean_linear_expansion_by_temperature_1e-6_per_K": {"100 K": 2.2, "200 K": 4.9, "300 K": 5.9, "400 K": 6.3, "500 K": 6.5, "700 K": 6.7, "1000 K": 6.8, "1300 K": 6.8}, "mean_linear_expansion_from_300_to_1000_K_1e-6_per_K": 6.6, "fully_quasi_harmonic_expansion_at_300_K_1e-6_per_K": 6.0, "mean_gruneisen_parameter_at_300_K": 0.8, "mean_frequency_by_third_of_the_modes_cm-1": {"lowest": 94, "middle": 220, "highest": 329}, "gruneisen_parameter_by_third_of_the_modes": {"lowest": 0.0, "middle": 1.2, "highest": 1.4}, "part_of_mean_expansion_by_third_of_the_modes_1e-6_per_K": {"lowest": -0.1, "middle": 2.9, "highest": 3.0}, "thermal_pressure_at_300_K_MPa_per_K": 1.4, "zero_point_swelling_percent_of_volume": 0.42, "volume_at_300_K_Å3_per_atom": 21.6, "density_at_300_K_g_per_cm3": 4.71, "static_bulk_modulus_GPa": 80, "bulk_modulus_at_0_K_GPa": 79, "bulk_modulus_at_300_K_GPa": 78, "heat_capacity_at_constant_pressure_at_300_K_J_per_K_mol_atoms": 22.6, "specific_heat_at_300_K_J_per_g_K": 0.369, "calculated_wavevectors": [{"at": "q = (1/6, 0, 0)", "percent_of_zone": 7.4, "modes_as_cm-1_and_gruneisen_parameter": [[38, -0.1], [51, 0.5], [76, 1.2], [96, -0.7], [117, 0.0], [229, 1.05], [245, 1.27], [263, 1.39], [271, 1.39], [344, 1.45], [348, 1.19], [368, 1.26]]}, {"at": "q = (1/6, 0, 1/3)", "percent_of_zone": 14.8, "modes_as_cm-1_and_gruneisen_parameter": [[63, -0.1], [67, 0.2], [91, -0.4], [107, 0.2], [131, 1.1], [187, 1.11], [259, 1.35], [261, 1.39], [277, 1.17], [341, 1.36], [343, 1.46], [370, 1.17]]}, {"at": "X", "percent_of_zone": 3.7, "modes_as_cm-1_and_gruneisen_parameter": [[79, -0.4], [94, -0.2], [115, 0.5], [120, 0.3], [172, 1.22], [184, 0.98], [254, 1.34], [256, 1.42], [259, 1.4], [341, 1.49], [354, 1.29], [359, 1.31]]}, {"at": "q = (1/2, 0, 1/3)", "percent_of_zone": 7.4, "modes_as_cm-1_and_gruneisen_parameter": [[71, -0.8], [83, -0.3], [84, -0.6], [87, -0.3], [205, 0.86], [215, 0.85], [254, 1.41], [258, 1.46], [263, 1.37], [343, 1.48], [348, 1.32], [353, 1.34]]}, {"at": "q = (1/3, 1/6, 0)", "percent_of_zone": 14.8, "modes_as_cm-1_and_gruneisen_parameter": [[82, 0.0], [89, 0.1], [111, 0.1], [126, 0.3], [154, 1.1], [203, 1.12], [237, 1.36], [264, 1.44], [266, 1.39], [332, 1.41], [359, 1.32], [361, 1.33]]}, {"at": "q = (1/3, 1/6, 1/3)", "percent_of_zone": 29.6, "modes_as_cm-1_and_gruneisen_parameter": [[80, -0.3], [90, -0.1], [99, 0.1], [120, 0.3], [174, 1.02], [198, 1.01], [246, 1.4], [261, 1.36], [268, 1.4], [333, 1.39], [351, 1.38], [364, 1.33]]}, {"at": "q = (1/2, 1/3, 0)", "percent_of_zone": 7.4, "modes_as_cm-1_and_gruneisen_parameter": [[92, -0.6], [101, -0.3], [102, -0.4], [107, -0.2], [216, 1.18], [216, 1.1], [252, 1.31], [253, 1.4], [262, 1.49], [334, 1.47], [350, 1.36], [356, 1.41]]}, {"at": "q = (1/2, 1/3, 1/3)", "percent_of_zone": 14.8, "modes_as_cm-1_and_gruneisen_parameter": [[96, -0.4], [100, -0.2], [118, 0.2], [131, 0.3], [204, 1.11], [206, 1.09], [242, 1.39], [245, 1.34], [261, 1.57], [338, 1.45], [352, 1.38], [357, 1.41]]}]}, "measured": ["Measured on GaP0.5As0.5 (alloy, F-43m): linear thermal expansion coefficient 5.91 10⁻⁶/K (lattice constant measurements)."], "structure": {"cell": {"a": 3.929, "c": 5.559}, "sites": [["Ga", "2g", 0, 0.5, 0.2585], ["As", "1a", 0, 0, 0], ["P", "1c", 0.5, 0.5, 0.5]], "relaxed_in": "r²SCAN", "starting_structure": "an ordered model of a disordered alloy, made by putting other elements into a structure from the Materials Project or the Crystallography Open Database and relaxing it with the learned potential PET-OMat"}, "ground_state": {"method": "r²SCAN", "program": "dft", "energy_above_hull_meV_per_atom": 8, "magnetic_order": "none"}, "notes_on_the_results": {"notes": ["As a check, a set that samples the zone more coarsely (6 special wavevectors, in supercells of up to 16 atoms) gives a mean coefficient of 5.8 × 10⁻⁶/K and a mean Grüneisen parameter of 0.79. Along an axis the two sets' coefficients differ by up to 0.2 × 10⁻⁶/K. Both sets were chosen by the learned potentials PET-OMAD and PET-MAD, which give 5.6 and 6.7 × 10⁻⁶/K for the mean coefficient, on structures that the potentials relaxed and DFT didn't.", "In the coarser set of wavevectors, the Grüneisen parameters of the groups of modes differ by up to 0.05, and their mean frequencies by up to 1%.", "Modes with a negative Grüneisen parameter cancel 6% of what the rest adds to the mean coefficient. In the coarser set that share is 9%.", "In DFT the crystal has no imaginary mode at the wavevectors that were calculated for these numbers, near the volume that zero-point motion gives it. It is stable throughout the zone in the learned potentials PET-OMAD, PET-MAD and PET-OMat, on structures that the potentials relaxed and DFT didn't.", "A separate calculation of its harmonic spectrum, by frozen waves, found no imaginary mode at its own wavevectors."]}, "run_times": {"this_property": ["The learned potential PET-OMAD, relaxation, and quasi-harmonic phonons in supercells (4-atom unit cell): 87 s on 4 vCPUs (AMD EPYC).", "The learned potential PET-MAD, relaxation, and quasi-harmonic phonons in supercells (4-atom unit cell): 69 s on 4 vCPUs (Intel Xeon).", "The learned potential PET-OMat, relaxation, and quasi-harmonic phonons in supercells (4-atom unit cell): 60 s on 4 vCPUs (AMD EPYC).", "r²SCAN single point, 28 runs: from 5 s (4 atoms, 256 k-points) to 22 s (8 atoms, 120 k-points) on 4 vCPUs (AMD EPYC), summing to 6.2 min.", "r²SCAN single point, 284 runs: from 9 s (16 atoms, 60 k-points) to 45 s (24 atoms, 48 k-points) on 16 vCPUs, summing to 96 min.", "Together these used 26 vCPU-hours."]}}